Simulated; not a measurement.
{"formula": "Pb2ScSbO6", "space_group": "C2/c", "property": "refractive index and optical absorption", "method": {"name": "r²SCAN with spin–orbit coupling, by independent particles, with the shift that would give HSE06's gap without the coupling, and without excitons, local fields or phonons", "program": "dft", "known_error": "In our tests it missed 15 measured gaps of compounds of Tl, Pb or Bi by 0.4 eV on average, mostly too low, and eight refractive indices were 4% too high."}, "notes": ["Each transition is smeared by 0.1 eV, which limits how well an onset is placed.", "The remaining notes are on the crystal's structure and ground state.", "The gap in r²SCAN is typically 20 to 30% too narrow, by our tests.", "With spin–orbit coupling a gap in r²SCAN is usually too narrow, so it needn't be nearer the real one than the gap without."], "structure": {"cell": {"a": 9.922, "b": 5.738, "c": 9.927, "beta": 109.05}, "sites": [["Pb", "8f", 0.129, 0.2243, 0.6287], ["Sc", "4e", 0, 0.2536, 0.25], ["Sb", "4c", 0.25, 0.25, 0], ["O", "8f", 0.1036, 0.2225, 0.0964], ["O", "8f", 0.141, 0.0194, 0.8575], ["O", "8f", 0.1451, 0.4932, 0.3731]], "relaxed_in": "r²SCAN", "starting_structure": "a calculated one from the Open Quantum Materials Database"}, "values": {"refractive_index_at_long_wavelengths": 2.33, "electronic_permittivity": 5.41, "refractive_index_at_589_nm": 2.42, "refractive_index_at_589_nm_by_polarisation": {"along b": 2.41, "at 33° from c": 2.42, "at 53° from a": 2.43}, "birefringence_at_long_wavelengths": 0.011, "birefringence_at_589_nm": 0.013, "abbe_number": 19, "onset_of_direct_absorption_at_1_per_μm_eV": 3.63, "onset_above_band_gap_eV": 0.06, "onset_of_direct_absorption_at_10_per_μm_eV": 4.22, "direct_absorption_at_589_nm_per_μm": 0, "efficiency_of_an_ideal_solar_cell_0.5_μm_thick_by_direct_absorption_percent": 0.8}, "ground_state": {"method": "r²SCAN", "program": "dft", "energy_above_hull_meV_per_atom": 22, "magnetic_order": "none"}, "notes_on_the_results": {"notes": ["Every transition is moved up by 0.64 eV, which without the coupling would make the least direct gap 3.89 eV, as in HSE06. The coupling narrows r²SCAN's least direct gap by 0.31 eV, to 2.94 eV, which the shift makes 3.58 eV. It narrows r²SCAN's band gap by 0.31 eV, and the same change turns the 3.88 eV in HSE06 into 3.57 eV.", "Some polarisation reaches 1 per μm at 3.58 eV, and at 3.80 eV all of them do, a spread of 0.22 eV. The first polarisation lies at 35° from a and the last along b, 90° apart.", "Up to 11 eV, the mean ε₂, smoothed by 0.1 eV, has peaks of 7.3 at 5.7 eV, 7.4 at 7.1 eV and 5.2 at 9.6 eV.", "Without the coupling, by the same functional and shift, absorption would reach 1 per μm at 3.95 eV, which is 0.07 eV above its band gap of 3.88 eV; the spread between polarisations would be 0.19 eV; the index at 589 nm would be 2.36; the Abbe number would be 23.1; a film's efficiency would be 0.1%."]}, "run_times": {"this_property": ["r²SCAN single point (20 atoms, 32 k-points): 12 s on 4 vCPUs (Intel Xeon).", "HSE06 single point with band energies (20 atoms, 24 k-points, bands at 3 k-points): 26 s on 16 vCPUs (Intel Xeon).", "r²SCAN+SOC single point with band energies (20 atoms, 32 k-points, with a search for the band edges over many further k-points): 36 s on 16 vCPUs (Intel Xeon).", "r²SCAN+SOC single point with independent-particle optics (20 atoms, 32 k-points, 864-point k-mesh for the optics, 318 bands): 30 min on 16 vCPUs (Intel Xeon).", "r²SCAN single point with independent-particle optics (20 atoms, 32 k-points, 864-point k-mesh for the optics, 159 bands): 75 s on 16 vCPUs (Intel Xeon).", "r²SCAN single point with independent-particle optics (20 atoms, 64 k-points, 159 bands, k·p interpolation between the k-points): 1.9 min on 4 vCPUs (Intel Xeon).", "Together these used 8.8 vCPU-hours."]}}